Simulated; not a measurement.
{"formula": "Hf3Zn5", "space_group": "Cmcm", "property": "plasma frequency and Fermi velocity", "method": {"name": "r²SCAN", "program": "The DFT code and BoltzTraP2 26.3.1", "known_error": "In our tests on 28 metals, its plasma frequencies missed the measured ones by 13% in the median and were mostly too high, most of all in the magnets Fe and FeSn, at 1.7 and 2.6 times the measured."}, "notes": ["BoltzTraP2 interpolated the bands from 2475 irreducible k-points. The sums over the Fermi surface are at 300 K, without spin–orbit coupling. The plasma frequency is Drude's, unscreened. All electrons are taken to have one mean free path λ, which isn't calculated. Correlations that make electrons heavier are left out."], "structure": {"cell": {"a": 8.745, "b": 6.709, "c": 9.173}, "sites": [["Hf", "4c", 0, 0.1432, 0.25], ["Hf", "8e", 0.2989, 0, 0], ["Zn", "4c", 0, 0.5415, 0.25], ["Zn", "8f", 0, 0.1782, 0.5487], ["Zn", "8g", 0.211, 0.8004, 0.25]], "relaxed_in": "r²SCAN", "starting_structure": "a calculated one from the Alexandria database"}, "values": {"plasma_frequency_eV": 3.45, "rms_fermi_velocity_1e5_m_per_s": 3.89, "resistivity_times_mean_free_path_1e-16_ohm_m2": 17.0, "lowest_plasma_frequency_eV": 3.32, "highest_plasma_frequency_eV": 3.62, "resistivity_times_mean_free_path_along_best_axis_1e-16_ohm_m2": 15.6, "resistivity_times_mean_free_path_along_worst_axis_1e-16_ohm_m2": 18.6}, "ground_state": {"method": "r²SCAN", "program": "dft", "energy_above_hull_meV_per_atom": 37, "magnetic_order": "none"}, "notes_on_the_results": {"notes": ["The plasma frequency is 3.62 eV along a, 3.40 along c and 3.32 along b, with a root mean square of 3.45. On their own k-mesh, these sums have 0.51 states per eV and atom at the Fermi level.", "The resistivity times λ is 15.6 × 10⁻¹⁶ Ω m² along a, 17.0 along b and 18.6 along c, with a harmonic mean of 17.0."]}, "run_times": {"this_property": ["r²SCAN single point with band energies, 10 runs (16 atoms, 180 k-points): from 10 s (bands at 60 k-points) to 3.5 min (bands at 1,238 k-points) on 16 vCPUs, summing to 9.7 min.", "BoltzTraP2, band interpolation and Boltzmann transport, 5 runs (16 atoms, 9 bands): from 3 s (60 irreducible k-points) to 51 s (2,475 irreducible k-points) on 4 vCPUs (AMD EPYC), summing to 69 s.", "Together these used 2.7 vCPU-hours."]}}